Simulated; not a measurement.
{"formula": "ZnMoO4", "space_group": "C2/c", "property": "refractive index and optical absorption", "method": {"name": "r²SCAN+rVV10 by independent particles, moved to HSE06's gap, without excitons, local fields, phonons or spin–orbit coupling", "program": "dft", "known_error": "In our tests on 54 crystals with direct gaps over 1.2 eV, it missed the refractive index measured below the gap by 3% on average, while Abbe numbers were about a quarter too high, and absorption near the edge was often only half the measured."}, "notes": ["Local fields would lower the index and the absorption most for light polarised perpendicular to its layers. In our tests on four layered semiconductors, that index less the one within the layers was 0.2 to 0.6 too high, so a large birefringence may be half the real one, and a small one many times too small or of the wrong sign.", "The onsets share the error of HSE06's gap. In our tests on 35 oxides of early transition metals to which it gave over 4 eV, HSE06's gap was always wider than the measured one, mostly an edge of absorption, by 1.0 eV on average.", "The remaining notes are on the crystal's structure and ground state.", "The gap in r²SCAN+rVV10 is typically 20 to 30% too narrow, by our tests."], "caution": "The crystal's structure or ground state is in some doubt; see the notes after the results.", "values": {"refractive_index_at_long_wavelengths": 2.25, "electronic_permittivity": 5.04, "refractive_index_at_589_nm": 2.33, "refractive_index_at_589_nm_by_polarisation": {"along b": 2.14, "at 52° from c": 2.35, "at 11° from a": 2.48}, "birefringence_at_long_wavelengths": 0.303, "birefringence_at_589_nm": 0.343, "abbe_number": 21, "onset_of_direct_absorption_at_1_per_μm_eV": 4.22, "onset_above_band_gap_eV": 0.14, "onset_of_direct_absorption_at_10_per_μm_eV": 4.42, "direct_absorption_at_589_nm_per_μm": 0, "efficiency_of_an_ideal_solar_cell_0.5_μm_thick_by_direct_absorption_percent": 0.0}, "structure": {"cell": {"a": 6.372, "b": 12.316, "c": 4.742, "beta": 131.13}, "sites": [["Zn", "4e", 0, 0.1084, 0.25], ["Mo", "4e", 0, 0.5959, 0.25], ["O", "8f", 0.2309, 0.4558, 0.2437], ["O", "8f", 0.2248, 0.3205, 0.7548]], "relaxed_in": "r²SCAN+rVV10", "starting_structure": "a calculated one from the Alexandria database"}, "ground_state": {"method": "r²SCAN+rVV10", "program": "dft", "energy_above_hull_meV_per_atom": 49, "magnetic_order": "none"}, "notes_on_the_results": {"notes": ["Every transition is moved up by 1.02 eV, which makes the least direct gap 4.22 eV, as in HSE06. The band gap in HSE06 is 4.08 eV, and without phonons nothing is absorbed between the two.", "The transition across r²SCAN+rVV10's least direct gap, at Γ, is forbidden or nearly so: its Kane energy 2|p|²/m is under 0.01 eV. The first transition at that point whose mean Kane energy is 1 eV or more lies 0.99 eV higher.", "Some polarisation reaches 1 per μm at 4.22 eV, and at 4.37 eV all of them do, a spread of 0.16 eV. The first polarisation lies along b and the last nearly perpendicular to the ab plane, 90° apart.", "Up to 11 eV, the mean ε₂, smoothed, has peaks of 9.5 at 5.7 eV and 5.9 at 9.7 eV.", "The remaining notes are on the crystal's structure and ground state.", "The crystal lies 49 meV per atom above another structure of this formula, one from the Materials Project in space group P2/c.", "Another structure of this formula, a measured one (COD 1528282) in space group P-1, lies 12 meV per atom below the crystal."]}, "run_times": {"this_property": ["HSE06 single point with band energies (12 atoms, 75 k-points, bands at 6 k-points): 23 s on 16 vCPUs (AMD EPYC).", "r²SCAN+rVV10 single point with independent-particle optics, 2 runs (12 atoms, 128 k-points): 19 s (1 k-point for the optics, 29 empty bands) and 5.9 min (43 empty bands) on 4 vCPUs (AMD EPYC).", "Together these used 31 vCPU-minutes."]}}